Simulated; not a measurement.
{"property": "adsorption energy", "adsorbate": "phenol", "adsorbate_name": "phenol", "adsorbate_formula": "C6H6O", "surface": "Ru(0001), with a full layer of H in fcc hollows", "series": ["Adsorption of water and the alcohols, ROH, on Ru(0001), with a full layer of H in fcc hollows, changing the group R", "Adsorption of substituted benzenes on Ru(0001), with a full layer of H in fcc hollows, changing the substituent", "Adsorption of phenol on Ru(0001), changing how the surface is ended"], "definition": "The energy of the slab with one adsorbate, less those of the relaxed clean slab and the free adsorbate, so that a negative one means binding. It has no zero-point, thermal or spin–orbit term.", "method": "Plane-wave PAW DFT, with a dipole correction and Gaussian smearing of 0.2 eV, extrapolated to none. r²SCAN+rVV10 relaxed the slabs at a cutoff of 570 eV with a shifted 2×2 mesh, and their energies are single points with a shifted 3×3 mesh. rev-vdW-DF2 and vdW-DF2 each relaxed the lowest structure and its references again, with no search of its own (so a looser form may be lower in it) and with the slab scaled to its own lattice, at 510 eV (570 for vdW-DF2). The free adsorbate is in a box, at Γ with 0.01 eV of smearing, relaxed from a conformer that the learned potential OrbMol chose. The DFT code's cutoffs are the middle of a smooth edge, and its single points have its search for lower electronic states. The slab's runs have no spin.", "slab": "The slab was cut from the bulk crystal, with 4 atomic layers. The lowest 2 are held at the bulk's places. Its cell has 64 Ru and 16 H, and one adsorbate on one side, which is 0.99 per nm².", "search": "The learned potential PET-MAD with D3 and another learned potential proposed poses from 240 starts and 50 further moves. DFT took a few steps in 10 trials, and went on to relax 4. The search was for the whole molecule, and didn't look for its reactions, whose products may lie much lower. Starts were put in contact, so a barrier may lie between the gas and a structure here.", "known_errors": "This sort of face wasn't checked against measurements. On others r²SCAN+rVV10 mostly bound small adsorbates too strongly, with mean errors of 23% for atoms, radicals and CO on bare metals, 31% for other molecules there and 41% on bare conducting compounds. Against the RPA on its own structures, on Cu, Ru, Mo and TiN, r²SCAN+rVV10 bound molecules more strongly by 0.42 eV on average (44%, in 38 cases), and atoms and radicals by 0.45 eV (12%, in 17). rev-vdW-DF2 did so by 21% and 13%. In 70 random cases, two searches that were at least as thorough as this one differed by over 0.05 eV in five (by up to 1.2 eV, or about 50%), and in a sixth only one of them found a minimum with the molecule whole. So a lower structure is missed in a few per cent or more. In 25 cases, 1.3 to 2 times the area moved the energy by 0.02 eV on average (1%), and 0.19 at most. On ten metallic faces two more held layers moved CO's and O's energies by 0.06 eV on average (2%), and by 0.13 at most.", "adsorption_energy_eV": {"r²SCAN+rVV10": -0.7, "rev-vdW-DF2": -0.58, "vdW-DF2": -0.52}, "agreement": "The 3 functionals agree on the sign. They span 0.18 eV, or 26% of r²SCAN+rVV10's value.", "log10_of_the_desorption_rate_per_s": {"about": "Only an estimate, which takes the binding energy for the barrier. Its prefactor of 1e16 per second is assumed, and could be off by two or three powers of ten. Each 0.1 eV of error in the energy is about another, and r²SCAN+rVV10 mostly binds too strongly, so the true rate is probably higher, and may lie outside the range. A reaction may come first.", "150 °C": {"r²SCAN+rVV10": 8, "range_over_the_functionals": [8, 10]}, "300 °C": {"r²SCAN+rVV10": 10, "range_over_the_functionals": [10, 11]}}, "in_r²SCAN+rVV10": {"geometry": {"about": "A bond here is a distance within 0.4 Å of the sum of two covalent radii, or 0.3 Å with H.", "binding": "No atom of it is within bonding distance of the surface, and it has no ordinary hydrogen bond.", "pair_that_comes_nearest_to_a_bond_ang": {"adsorbate O to surface Ru": 3.49}, "height_of_its_lowest_O_over_the_outermost_Ru_ang": 3.47, "largest_move_in_the_slab_but_for_H_ang": {"Ru": 0.01}, "shortest_distance_to_its_periodic_images_ang": 5.62}, "parts_of_the_energy_eV": {"straining_the_slab": 0.0, "straining_the_adsorbate": 0.0, "between_its_periodic_images_without_the_slab": 0.0, "joining_the_two_in_those_shapes": -0.7}, "rVV10's_term_within_the_whole_eV": -0.49, "bader_charges_e": {"net_on_the_adsorbate's_atoms": 0.04}, "dipole_of_the_free_adsorbate_debye": 1.26, "work_function_clean_and_covered_eV": [5.08, 4.81], "d_band_centre_of_the_clean_site_from_the_fermi_level_eV": {"Ru": -1.82}, "other_relaxed_structures": [{"binding": "No atom of it is within bonding distance of the surface, and it has no ordinary hydrogen bond.", "energy_from_the_same_zero_eV": -0.66}], "structure": {"about": "In Å, from the slab's nearest atom, with z along the outward normal.", "cell_ang": [[10.788, 0.0, 0.0], [-5.394, 9.343, 0.0], [0.0, 0.0, 28.0]], "adsorbate": ["O 1.33 0.47 2.45", "C 1.30 -0.89 2.56", "C 2.52 -1.56 2.63", "C 2.53 -2.94 2.72", "C 1.34 -3.67 2.73", "C 0.13 -2.99 2.66", "C 0.10 -1.60 2.57", "H 0.44 0.80 2.30", "H 3.43 -0.98 2.61", "H 3.48 -3.46 2.77", "H 1.36 -4.75 2.79", "H -0.80 -3.54 2.66", "H -0.85 -1.08 2.51"], "nearest_atoms_of_the_slab": ["H 0.00 0.00 0.00", "H 2.72 0.00 0.01", "H -1.35 -2.36 0.00", "H 1.36 2.34 0.01", "H 1.36 -2.35 0.00", "H 0.00 -4.69 0.01", "H 4.07 -2.35 0.01", "H 2.72 -4.69 0.01", "H -1.33 2.32 0.02", "H -2.68 -0.01 0.02", "H 5.41 -0.01 0.02", "H -2.68 -4.68 0.02", "Ru 1.36 0.77 -1.02", "H 5.41 -4.68 0.02", "H 1.36 -7.01 0.02", "Ru 0.01 -1.57 -1.02", "Ru 2.71 -1.56 -1.02", "Ru -1.34 -3.91 -1.02", "Ru 1.36 -3.90 -1.02", "Ru -1.34 0.77 -1.02", "Ru 4.06 -3.90 -1.02"]}}, "as_the_other_functionals_relaxed_it": {"rev-vdW-DF2": {"lattice_longer_by_percent": 0.5, "distance_from_its_O_to_Ru_ang": 3.56}, "vdW-DF2": {"lattice_longer_by_percent": 3.6, "distance_from_its_O_to_Ru_ang": 3.73}}, "orbital_levels_from_the_vacuum_eV": {"about": "An empty level within 1.2 eV of the vacuum is left out.", "r²SCAN+rVV10": {"free_adsorbate": {"highest_filled": -5.7}}}, "runs_below": "They are those on the slab with its adsorbate, and any that ran out of memory. The references' had like inputs, and are left out with their warnings. The first steps were stopped after six on purpose, which the DFT code can call a failure.", "run_times": ["relaxations with a learned potential, and not DFT (93 atoms): 43 s on one shared H100.", "search for poses with the learned potential PET-MAD-S 1.6.0 and D3 (93 atoms): 957 s on 16 vCPUs (AMD EPYC).", "r²SCAN+rVV10 first steps from several poses in the DFT code, 3 runs (93 atoms): 516 to 1,351 s each on 8 vCPUs (AMD EPYC).", "r²SCAN+rVV10 relaxation, 4 runs (93 atoms): 92 to 958 s each on 8 vCPUs (AMD EPYC, Intel Xeon).", "r²SCAN+rVV10 single point, 3 runs (93 atoms): 406 to 960 s each on 8 vCPUs (AMD EPYC, Intel Xeon).", "rev-vdW-DF2 relaxation (93 atoms): 1,053 s on 8 vCPUs (Intel Xeon).", "rev-vdW-DF2 single point (93 atoms): 298 s on 8 vCPUs (Intel Xeon).", "vdW-DF2 relaxation (93 atoms): 1,986 s on 8 vCPUs (Intel Xeon).", "vdW-DF2 single point (93 atoms): 119 s on 8 vCPUs (AMD EPYC)."]}